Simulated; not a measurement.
{"formula": "HgSe", "space_group": "F-43m", "property": "Seebeck coefficient against doping and temperature", "of": {"carriers": "electrons"}, "method": {"name": "Boltzmann equation at a constant relaxation time, on r²SCAN's bands with spin–orbit coupling and without rVV10", "program": "The DFT code and BoltzTraP2 26.3.1", "known_error": "In our tests on six undoped semimetals at 300 K, it had the wrong sign in four, and missed the measured coefficients by 9 to 177 μV/K. In later tests with the DFT code on ScAs and WSi₂, whose bands overlap by over 1 eV, it had the right signs, and missed their small coefficients by up to 7 μV/K. In our tests on 18 doped crystals with gaps under 1 eV in r²SCAN, it missed 76 measured coefficients by 24 μV/K in the median, and nine in ten by under 100."}, "notes": ["BoltzTraP2 interpolated the bands from 92 k-points that symmetry leaves distinct, and misses further points near the edges by about 1 meV.", "Each mass is that of one parabolic band with as many electrons and the same conductivity or Seebeck coefficient. Those are of the electrons alone, and count the undoped crystal's own among them.", "While one sign of carrier conducts, the coefficient depends on how the relaxation time changes with energy, and not on its length. The second set of values has scattering in proportion to the density of states, which in doped crystals missed measurements by more, nearly always falling short, and sometimes had the wrong sign. Among undoped semimetals it had the measured sign in CoSi, NbP, NbAs, TaAs and ScAs, but on r²SCAN's bands not in Fe₂VAl.", "Doping only moves the Fermi level in the static crystal's bands, which is crude at 10²¹ per cm³. Phonon drag and polarons are left out, and whether the crystal can be so doped or so heated isn't calculated.", "The remaining notes are on the crystal's structure and ground state.", "A real form can lie above another if it is made at high pressure or temperature. DFT can also misrank two forms, as r²SCAN puts rutile above anatase, and hcp Co above bcc."], "caution": "Some of these results are doubtful; see the notes after them.", "structure": {"cell": {"a": 6.144}, "sites": [["Hg", "4a", 0, 0, 0], ["Se", "4c", 0.25, 0.25, 0.25]], "relaxed_in": "r²SCAN+rVV10", "starting_structure": "a measured one from the Crystallography Open Database"}, "values": {"net_doping_per_cm3": [1e+18, 1e+19, 1e+20, 1e+21], "seebeck_coefficient_microvolt_per_K": {"300 K": [-62, -77, -24, null], "600 K": [-49, -77, -48, null], "900 K": [-37, -57, -71, null]}, "seebeck_coefficient_with_scattering_by_density_of_states_microvolt_per_K": {"300 K": [-92, -47, -3, null], "600 K": [-84, -67, -7, null], "900 K": [-75, -67, -16, null]}, "conductivity_over_relaxation_time_1e18_per_ohm_m_s": {"300 K": [0.93, 1.9, 12, null], "600 K": [2.3, 2.8, 12, null], "900 K": [4.2, 4.5, 12, null]}, "undoped_seebeck_coefficient_microvolt_per_K": {"300 K": -51, "600 K": -44, "900 K": -34}, "undoped_seebeck_coefficient_with_scattering_by_density_of_states_microvolt_per_K": {"300 K": -97, "600 K": -86, "900 K": -76}, "undoped_conductivity_over_relaxation_time_1e18_per_ohm_m_s": {"300 K": 0.88, "600 K": 2.3, "900 K": 4.1}, "undoped_carriers_of_each_sign_per_cm3": {"300 K": 3.6e+18, "600 K": 1.1e+19, "900 K": 2.2e+19}, "fermi_level_above_the_conduction_band_bottom_eV": {"300 K": [0.06, 0.12, 0.44, null], "600 K": [0.1, 0.14, 0.43, null], "900 K": [0.15, 0.17, 0.42, null]}, "conductivity_mass_in_electron_masses": {"300 K": [0.14, 0.15, 0.23, null], "600 K": [0.16, 0.17, 0.24, null], "900 K": [0.19, 0.19, 0.25, null]}, "seebeck_mass_in_electron_masses": {"300 K": [0.13, 0.13, 0.17, null], "600 K": [0.14, 0.14, 0.18, null], "900 K": [0.15, 0.15, 0.18, null]}, "highest_power_factor_over_relaxation_time_1e10_W_per_m_K2_s": {"300 K": 1.2, "600 K": 3.1, "900 K": 5.8}, "doping_at_that_power_factor_per_cm3": {"300 K": 1e+19, "600 K": 4e+19, "900 K": 1e+20}, "seebeck_coefficient_at_that_power_factor_microvolt_per_K": {"300 K": -76, "600 K": -72, "900 K": -70}, "overlap_of_these_bands_eV": 0.01}, "ground_state": {"method": "r²SCAN+rVV10", "program": "dft", "energy_above_hull_meV_per_atom": 24, "magnetic_order": "none"}, "notes_on_the_results": {"notes": ["The undoped crystal's own electrons and holes change the coefficient by 10 μV/K or more up to 10¹⁸ per cm³ at 300 K, up to 10¹⁹ at 600 K and up to 10¹⁹ at 900 K, and the second set's often at heavier doping and lower temperature too. Those values hang on the overlap, and on giving electrons and holes the same relaxation time. r²SCAN can close a real gap. HSE06 gives these bands no gap.", "The bands have next to no gap or overlap, against a gap or overlap of under 0.05 eV without spin–orbit coupling. A narrow gap or an overlap can change much with the method, and these results with it.", "Within 0.3 eV of their bottom, the conduction bands have minima at Γ (one valley).", "If the real crystal has a gap, even HSE06 may leave it too narrow or closed, since the structure was relaxed without one, which can move the bonds that set it.", "The undoped values hang on the overlap, and the coefficient above all on the assumption that electrons and holes have the same relaxation time.", "A null Seebeck coefficient at one doping is where the Fermi level would lie over 0.5 eV beyond the overlap, which wasn't calculated.", "The highest power factor is sought among the dopings of 10¹⁷ to 10²¹ per cm³ that give the coefficient the carriers' own sign, and leave the Fermi level within 0.5 eV of the overlap. At 300, 600 and 900 K its coefficient is under 100 μV/K in size, so the carriers' own conduction of heat would leave a poor thermoelectric.", "The remaining notes are on the crystal's structure and ground state.", "The crystal lies 24 meV per atom above another structure of this formula, one from the Materials Project in space group P3_221.", "The ground state's bands, in r²SCAN+rVV10, touch or overlap only slightly, and that functional can close a real gap."]}, "run_times": {"this_property": ["r²SCAN single point, 2 runs (2 atoms): 1 s (6×6×6 k-mesh) and 4 s (15×15×15 k-mesh) on 4 vCPUs (Intel Xeon).", "r²SCAN single point with band energies, 3 runs (2 atoms, 9×9×9 k-mesh): from 2 s (bands at 2 k-points) to 8 s (bands at 413 k-points) on 4 vCPUs (Intel Xeon), summing to 15 s.", "r²SCAN+SOC single point with band energies, 4 runs (2 atoms, 1,024 k-points): from 16 s (bands at 7 k-points) to 20 s (bands at 44 k-points) on 4 vCPUs (AMD EPYC), summing to 73 s.", "BoltzTraP2, band interpolation and Boltzmann transport (2 atoms, 8 bands, 92 irreducible k-points): 16 s on 4 vCPUs (Intel Xeon).", "BoltzTraP2, band interpolation and search for valleys (2 atoms, 8 bands, 92 irreducible k-points): 22 s on 4 vCPUs (Intel Xeon).", "Together these used 8.7 vCPU-minutes."]}}